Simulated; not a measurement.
{"material": "amorphous SiO₂/largely crystalline HfO₂ with an oxide layer of 75% Y and 25% Li", "family": "dipole layers between amorphous silica and largely crystalline hafnia", "design": {"dopant": "Li", "codopant": "Y", "share": 75}, "added_cations_1e14_per_cm2": {"Li": 1.81, "Y": 5.44}, "method": "Learned potentials made this structure. NEP89 quenched the two films, and PET-MAD relaxed them, and then, with every mass set to 25 u, melted the middle of the stack at 5000 K, held it at 3200 K for 4.5 ps, cooled it to 1400 K in 9 ps and then to 100 K, and relaxed it. r²SCAN at 500 eV (PAW, Γ point, dipole correction) then relaxed it for up to 12 steps, towards 0.12 eV/Å. Atoms tagged 0 stayed where the potentials put them, and those tagged 2 moved as one body. The undoped stacks' and crystalline oxides' values were calculated beforehand in the DFT code, with the same PAW files. A threshold shift is the vacuum step of a blank, which is the same stack with a layer of HfO₂, less this stack's.", "check_against_measurements": "This method missed its check: for six elements, differences between mean shifts were 0.32 V off, where 0.25 was allowed and predicting no change gives 0.44. That supports a large change's direction, and not its size. The other quantities are unchecked. No measured shift was compared for Li. Measured with Y alone, in other stacks: −0.14 V for 0.1 nm of its oxide, and −0.22 V for 0.7 nm (Zheng et al., IEEE Transactions on Electron Devices, 2022).", "limits": "There is no silicon channel, gate metal or fixed charge, and the layer was put at the interface by hand. The potentials have no explicit long-range electrostatics. PET-MAD's energies favour large dipoles more than r²SCAN's do, so it probably exaggerates differences between layers. The slab's free faces can set its gap. The melt's height is fixed by an assumed volume for each oxide, which the added thickness mostly repeats.", "note": "This is one small glass. Its step scatters from glass to glass by 0.6 to 1.2 V, depending on the layer, so only the mean of many is a prediction. A state's shares are as the DFT code divides it among the atoms, and another division would give other shares.", "zero_of_the_shifts": "The blank only adds HfO₂ to HfO₂, which should shift nothing, yet its vacuum step lies 0.26 ± 0.05 V from that of the stack with no layer, for an unknown cause. So the zero of these shifts is unsure by about that much, and those from the blank were mostly more negative than the measured ones.", "threshold_shift_of_all_cells_V": {"mean": -0.529, "standard_error": 0.073, "cells": 128, "mean_from_the_stack_with_no_layer": -0.265}, "r2SCAN": {"vacuum_step_hafnia_less_silica_eV": -1.877, "slab_gap_eV": 3.923, "highest_filled_state_shares": {"Si": 0.03, "O": 0.95, "Hf": 0.0, "Y": 0.02, "Li": 0.0}, "lowest_empty_state_shares": {"Si": 0.0, "O": 0.39, "Hf": 0.61, "Y": 0.0, "Li": 0.0}, "threshold_shift_V": 0.099, "largest_force_left_eV_per_angstrom": 0.089, "dopants": {"Li": {"effective_coordination_number": 2.81, "oxygen_bond_angstrom": 1.925, "share_of_its_oxygens_on_Si": 0.83, "share_of_its_oxygens_on_Hf": 0.17}, "Y": {"effective_coordination_number": 4.69, "oxygen_bond_angstrom": 2.219, "share_of_its_oxygens_on_Si": 0.41, "share_of_its_oxygens_on_Hf": 0.59}}, "Si_O_Si_bridges": 41, "oxygens_on_one_Si": 13, "O_O_bonds": 0}, "structure_from_the_learned_potentials": {"cell_angstrom": [10.5, 10.5, 29.0], "elements": "Si O O Si O O O O O O O O O O Si O O O O Si O Si O Si O O O Si O O Si O Si Si O O O O O Si O O Si Si Si Si Si O O O O O O Si Si O O O Si Si Si Si O O O O O O Si Si O O O O O Hf O O Hf Hf O O O Hf Hf O Hf O Hf O O Hf O O O O O O O O O O Hf Hf O Hf O Hf Hf Hf O O Hf O O O O O O O O Hf O O O O O O Hf O O Hf O Hf Hf O Hf O Hf Hf Hf O O O Y Li O O Y O O O O O Li Y O Y O Y Y O", "tags": "011000001100101101111111010100100110011011101011111001101100001100000110122221121212221222111222221221211121111121112211121121211222111122212122111111111111111111", "positions_angstrom": [[5.218, 5.362, 8.133], [2.201, 5.707, 14.75], [8.852, 5.508, 10.261], [4.324, 3.213, 6.244], [1.137, 1.319, 6.06], [6.629, 0.207, 6.263], [0.399, 10.289, 8.214], [4.559, 6.758, 7.574], [1.289, 2.415, 10.642], [2.189, 4.143, 12.497], [2.836, 3.386, 5.602], [2.194, 7.564, 6.79], [0.985, 8.514, 10.124], [7.838, 1.337, 8.38], [2.36, 2.482, 9.385], [0.735, 4.833, 10.056], [4.456, 1.588, 6.373], [8.961, 9.186, 9.829], [4.951, 8.19, 12.11], [10.142, 3.378, 13.983], [5.358, 5.356, 9.707], [3.899, 10.305, 9.313], [4.081, 10.166, 10.899], [6.689, 3.597, 11.896], [0.028, 6.51, 5.642], [9.396, 4.524, 14.754], [10.154, 7.907, 7.795], [9.046, 5.415, 11.87], [5.563, 3.87, 5.368], [4.366, 4.037, 7.667], [1.083, 3.862, 11.336], [4.326, 9.26, 6.422], [7.028, 4.199, 6.07], [9.787, 4.717, 9.208], [9.881, 6.566, 12.501], [3.38, 8.829, 8.786], [7.637, 2.713, 6.278], [6.738, 9.936, 11.135], [6.865, 2.459, 12.998], [1.472, 2.885, 6.339], [5.142, 4.131, 11.924], [8.901, 9.65, 12.6], [5.334, 9.724, 11.942], [0.607, 7.782, 6.472], [2.454, 4.238, 14.136], [0.201, 0.11, 6.593], [8.375, 10.001, 11.116], [2.853, 0.988, 9.107], [10.41, 9.592, 15.64], [7.615, 4.878, 12.376], [2.945, 7.831, 16.211], [1.792, 2.91, 7.93], [9.182, 0.542, 6.282], [4.217, 4.781, 10.735], [8.254, 2.129, 9.719], [9.522, 5.233, 7.691], [7.094, 3.047, 10.412], [9.431, 3.141, 9.243], [10.381, 8.952, 9.027], [7.81, 1.194, 6.778], [5.103, 0.162, 6.815], [3.623, 8.076, 7.361], [3.432, 3.524, 10.023], [8.758, 1.084, 10.839], [5.194, 0.178, 8.422], [0.514, 9.245, 5.758], [6.644, 5.122, 7.365], [0.252, 3.848, 5.866], [9.777, 5.136, 6.104], [2.893, 7.237, 14.675], [1.198, 3.256, 14.614], [8.309, 4.967, 5.382], [3.71, 6.996, 19.298], [5.257, 8.428, 21.807], [5.258, 5.709, 21.623], [1.76, 6.963, 23.204], [1.759, 5.71, 21.623], [7.359, 1.712, 18.864], [8.55, 5.72, 19.518], [5.255, 1.708, 23.196], [4.446, 6.874, 14.366], [3.505, 0.415, 23.561], [5.061, 2.176, 17.464], [7.006, 9.545, 22.093], [0.007, 4.3, 22.11], [1.754, 3.183, 21.814], [3.212, 8.564, 18.083], [7.003, 2.855, 23.63], [8.754, 1.708, 23.198], [8.756, 3.186, 21.817], [10.43, 1.908, 19.565], [1.915, 5.881, 19.511], [7.12, 9.766, 19.947], [7.006, 8.109, 23.626], [1.75, 0.459, 21.609], [8.76, 5.714, 21.629], [8.753, 0.461, 21.61], [1.758, 8.43, 21.806], [1.344, 7.496, 18.534], [0.004, 2.854, 23.632], [5.255, 0.457, 21.608], [9.472, 2.194, 16.973], [3.506, 4.298, 22.103], [3.446, 3.185, 18.163], [6.779, 7.027, 19.702], [5.28, 5.668, 19.521], [3.508, 8.111, 23.625], [10.397, 8.53, 17.437], [8.375, 5.864, 15.877], [0.057, 3.404, 18.235], [9.043, 7.396, 18.607], [3.514, 4.483, 19.991], [5.257, 6.961, 23.205], [1.633, 9.952, 17.72], [8.877, 4.6, 17.83], [3.379, 1.832, 19.594], [7.003, 0.413, 23.565], [3.51, 5.666, 23.577], [4.661, 4.839, 17.788], [8.698, 9.744, 17.841], [1.76, 4.579, 18.006], [3.507, 9.546, 22.089], [9.971, 7.082, 16.11], [1.691, 2.112, 17.567], [7.008, 5.666, 23.583], [6.942, 4.492, 19.959], [8.758, 8.432, 21.815], [10.484, 4.818, 19.917], [8.813, 0.46, 19.495], [5.257, 3.182, 21.811], [0.015, 5.667, 23.586], [1.753, 1.708, 23.197], [3.857, 3.657, 14.702], [7.37, 2.564, 16.989], [7.111, 8.382, 18.268], [0.046, 9.831, 19.94], [0.008, 9.548, 22.091], [0.002, 0.413, 23.566], [8.76, 6.965, 23.211], [1.684, 0.622, 19.428], [7.006, 4.3, 22.108], [5.172, 0.145, 13.248], [3.504, 2.855, 23.626], [0.011, 8.111, 23.625], [5.394, 1.883, 14.411], [6.012, 7.338, 13.397], [5.225, 9.224, 17.972], [2.02, 8.06, 13.579], [9.762, 8.149, 13.966], [6.772, 6.784, 17.0], [7.794, 7.029, 14.438], [10.142, 3.935, 12.289], [9.752, 1.848, 14.084], [3.253, 5.997, 11.048], [8.206, 1.038, 13.488], [5.187, 5.524, 15.843], [6.877, 4.205, 15.876], [0.466, 1.09, 15.832], [7.033, 1.296, 15.624], [5.302, 0.644, 19.263], [2.719, 7.992, 11.399], [3.286, 9.763, 19.833]]}, "structure_after_r2SCAN": {"cell_angstrom": [10.5, 10.5, 29.0], "elements": "Si O O Si O O O O O O O O O O Si O O O O Si O Si O Si O O O Si O O Si O Si Si O O O O O Si O O Si Si Si Si Si O O O O O O Si Si O O O Si Si Si Si O O O O O O Si Si O O O O O Hf O O Hf Hf O O O Hf Hf O Hf O Hf O O Hf O O O O O O O O O O Hf Hf O Hf O Hf Hf Hf O O Hf O O O O O O O O Hf O O O O O O Hf O O Hf O Hf Hf O Hf O Hf Hf Hf O O O Y Li O O Y O O O O O Li Y O Y O Y Y O", "tags": "011000001100101101111111010100100110011011101011111001101100001100000110122221121212221222111222221221211121111121112211121121211222111122212122111111111111111111", "positions_angstrom": [[5.218, 5.362, 8.133], [1.856, 5.554, 14.682], [8.673, 5.519, 10.187], [4.324, 3.213, 6.244], [1.137, 1.319, 6.06], [6.629, 0.207, 6.263], [0.399, 10.289, 8.214], [4.559, 6.758, 7.574], [1.154, 2.34, 10.559], [1.905, 4.036, 12.438], [2.836, 3.386, 5.602], [2.194, 7.564, 6.79], [0.955, 8.5, 10.121], [7.838, 1.337, 8.38], [2.29, 2.411, 9.366], [0.588, 4.815, 10.055], [4.456, 1.588, 6.373], [8.939, 9.188, 9.776], [4.837, 8.117, 11.899], [9.726, 3.199, 13.838], [5.273, 5.312, 9.72], [3.88, 10.31, 9.291], [4.034, 10.25, 10.88], [6.498, 3.494, 11.825], [0.028, 6.51, 5.642], [8.909, 4.292, 14.616], [10.154, 7.907, 7.795], [8.827, 5.315, 11.787], [5.563, 3.87, 5.368], [4.366, 4.037, 7.667], [0.837, 3.755, 11.266], [4.326, 9.26, 6.422], [7.028, 4.199, 6.07], [9.664, 4.721, 9.197], [9.721, 6.374, 12.482], [3.38, 8.829, 8.786], [7.637, 2.713, 6.278], [6.643, 9.885, 10.978], [6.677, 2.34, 12.899], [1.472, 2.885, 6.339], [4.955, 4.028, 11.923], [8.699, 9.554, 12.522], [5.27, 9.648, 11.826], [0.607, 7.782, 6.472], [2.031, 4.075, 14.064], [0.201, 0.11, 6.593], [8.273, 9.972, 11.031], [2.785, 0.931, 9.044], [9.812, 9.383, 15.545], [7.398, 4.785, 12.262], [2.462, 7.676, 16.054], [1.792, 2.91, 7.93], [9.182, 0.542, 6.282], [4.094, 4.705, 10.693], [8.156, 2.113, 9.728], [9.522, 5.233, 7.691], [6.91, 2.966, 10.339], [9.313, 3.154, 9.289], [10.381, 8.952, 9.027], [7.81, 1.194, 6.778], [5.103, 0.162, 6.815], [3.623, 8.076, 7.361], [3.379, 3.408, 10.009], [8.659, 1.066, 10.845], [5.194, 0.178, 8.422], [0.514, 9.245, 5.758], [6.644, 5.122, 7.365], [0.252, 3.848, 5.866], [9.777, 5.136, 6.104], [2.474, 7.11, 14.524], [0.758, 3.132, 14.508], [8.309, 4.967, 5.382], [2.994, 6.781, 19.14], [4.512, 8.19, 21.58], [4.513, 5.471, 21.396], [1.016, 6.726, 22.978], [1.014, 5.472, 21.396], [6.689, 1.533, 18.726], [7.813, 5.497, 19.294], [4.51, 1.47, 22.969], [4.023, 6.798, 14.168], [2.76, 0.177, 23.334], [4.43, 2.031, 17.351], [6.261, 9.308, 21.866], [-0.738, 4.063, 21.883], [1.01, 2.945, 21.587], [2.549, 8.365, 17.938], [6.259, 2.618, 23.403], [8.009, 1.47, 22.972], [8.012, 2.949, 21.591], [9.743, 1.69, 19.406], [1.201, 5.66, 19.29], [6.415, 9.538, 19.724], [6.261, 7.872, 23.4], [1.006, 0.222, 21.382], [8.016, 5.477, 21.402], [8.009, 0.223, 21.383], [1.014, 8.192, 21.579], [0.681, 7.29, 18.336], [-0.74, 2.617, 23.405], [4.51, 0.22, 21.382], [8.825, 1.95, 16.837], [2.762, 4.06, 21.876], [2.768, 2.979, 17.962], [6.039, 6.792, 19.398], [4.548, 5.452, 19.322], [2.764, 7.874, 23.398], [9.717, 8.337, 17.328], [7.801, 5.684, 15.602], [-0.626, 3.181, 18.068], [8.344, 7.185, 18.455], [2.783, 4.25, 19.764], [4.513, 6.724, 22.978], [0.996, 9.757, 17.544], [8.136, 4.331, 17.635], [2.691, 1.622, 19.394], [6.259, 0.176, 23.339], [2.765, 5.429, 23.351], [3.965, 4.676, 17.572], [7.972, 9.533, 17.611], [1.054, 4.376, 17.786], [2.763, 9.309, 21.862], [9.376, 6.861, 16.009], [1.016, 1.9, 17.426], [6.263, 5.429, 23.356], [6.204, 4.264, 19.737], [8.013, 8.195, 21.588], [9.759, 4.602, 19.698], [8.101, 0.234, 19.274], [4.512, 2.944, 21.584], [-0.73, 5.43, 23.359], [1.009, 1.47, 22.97], [3.405, 3.452, 14.637], [6.756, 2.473, 16.899], [6.411, 8.182, 17.999], [-0.671, 9.585, 19.677], [-0.736, 9.311, 21.864], [-0.743, 0.176, 23.339], [8.015, 6.727, 22.984], [0.999, 0.426, 19.236], [6.262, 4.063, 21.881], [5.17, -0.042, 13.204], [2.76, 2.618, 23.4], [-0.733, 7.873, 23.398], [5.063, 1.83, 14.183], [5.66, 7.236, 13.295], [4.538, 9.04, 17.782], [1.641, 7.932, 13.424], [9.381, 7.984, 13.855], [6.186, 6.629, 16.671], [7.401, 6.882, 14.155], [9.856, 3.772, 12.166], [9.36, 1.662, 13.925], [3.094, 5.881, 11.013], [7.79, 0.806, 13.418], [4.569, 5.317, 15.636], [6.268, 4.021, 15.611], [-0.124, 0.869, 15.712], [6.496, 1.175, 15.558], [4.628, 0.453, 19.06], [2.616, 7.891, 11.353], [2.592, 9.557, 19.665]]}, "run_times": ["melt and quench of 2 cells with the learned potential PET-MAD, 64 runs (162 atoms): 1,920 to 5,790 s each on 4 vCPUs (AMD EPYC, Intel Xeon).", "r²SCAN relaxation, 128 runs (162 atoms): 92 to 1,271 s each on 16 vCPUs (AMD EPYC, Intel Xeon).", "HSE06 single point, 4 runs (162 atoms): 438 to 804 s each on 16 vCPUs (AMD EPYC, Intel Xeon)."]}